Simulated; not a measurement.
{"formula": "Mn5CrO12", "space_group": "C2/m", "property": "phonon spectrum", "method": {"name": "harmonic phonons by finite displacements in r²SCAN+U+rVV10", "program": "The DFT code for the forces and phonopy 4.13 for the interpolation, with our own scripts for the force constants and sums", "known_error": "In our tests of r²SCAN on magnetic insulators, mostly with a U, the highest optical frequency at Γ, without any longitudinal shift, was typically 1% from the measured one and at worst 35% (17 crystals), and the entropy, which lacks the spins' part, up to 22% too low (4)."}, "notes": ["The force constants are from frozen waves at 6 distinct wavevectors, on a superlattice that is at least 9 Å across.", "The LO–TO splitting is from Born charges and ε∞ found by perturbation theory with PBEsol+U, on the crystal as relaxed in PBEsol+U, with a U of 2.8 eV on Cr and 3.9 eV on Mn, so the longitudinal modes and the highest frequency are less sure than the rest.", "The optical frequencies at Γ are without the shift of the longitudinal modes.", "The sums over the modes are given whether or not the crystal survives to each temperature, and leave out anharmonicity, thermal expansion and the spins' part.", "An instability between the calculated wavevectors could be missed, as could a weak one to a uniform strain.", "The Debye temperature is that of a Debye spectrum with the same mean frequency, and can lie far from the usual one, which rests on the sound waves.", "The dispersion's lines are in the reciprocal axes of the conventional cell, and run from Γ up to the wave that doubles the primitive cell. A point with * is interpolated, which is least sure for the lowest branches, and can make a real mode imaginary. At ζ = 0 the longitudinal modes have their shift for that direction. On a superlattice under 10 Å across, a low mode with * can be off by half or more, as one was in our test of HfVGe.", "Wavevectors q are in the reciprocal axes of the conventional cell. After ≡ comes the shortest equivalent one.", "The remaining notes are on the crystal's structure and ground state.", "In our tests on oxides, the gap in r²SCAN with a U missed measured ones by 0.5 eV on average, and was about as often too wide as too narrow.", "r²SCAN+U+rVV10 can choose the wrong magnetic order, or give one to a crystal that really has none."], "caution": "Some of these results are doubtful; see the notes after them.", "values": {"has_imaginary_modes": false, "highest_frequency_cm-1": 693, "optical_frequencies_at_gamma_cm-1": [40, 40, 80, 157, 211, 213, 223, 262, 264, 390, 390, 398, 407, 407, 407, 407, 443, 444, 445, 447, 449, 463, 463, 469, 469, 476, 477, 478, 478, 483, 484, 529, 529, 534, 534, 574, 574, 577, 578, 587, 587, 587, 587, 588, 598, 605, 615, 615, 618, 624, 650], "highest_longitudinal_frequency_at_gamma_cm-1": 689, "frequencies_at_zone_boundary_cm-1": {"q = (0, 0, 1/2)": [28, 28, 28, 28, 56, 56, 161, 211, 213, 223, 262, 264, 390, 390, 402, 407, 407, 407, 407, 443, 444, 445, 447, 449, 464, 464, 468, 468, 476, 476, 478, 478, 483, 484, 529, 529, 534, 534, 574, 574, 577, 578, 587, 587, 588, 588, 592, 593, 615, 615, 618, 624, 642, 648], "q = (1, 0, 0) ≡ (0, 1, 0)": [108, 124, 125, 128, 181, 198, 209, 219, 222, 222, 276, 281, 287, 314, 316, 317, 347, 377, 417, 435, 441, 455, 456, 467, 474, 477, 484, 486, 492, 499, 511, 517, 518, 531, 531, 533, 536, 538, 558, 563, 576, 583, 584, 592, 594, 598, 615, 623, 627, 630, 651, 651, 674, 676], "q = (1/2, 1/2, 0)": [108, 124, 125, 128, 182, 198, 208, 219, 222, 222, 276, 281, 287, 314, 316, 317, 348, 376, 416, 436, 443, 456, 456, 465, 473, 477, 484, 486, 492, 499, 511, 517, 517, 531, 531, 535, 536, 538, 558, 564, 574, 581, 586, 593, 594, 598, 616, 620, 626, 632, 653, 653, 673, 675], "q = (1/2, 1/2, 1/2)": [108, 125, 125, 128, 181, 198, 209, 219, 222, 222, 276, 281, 287, 315, 315, 316, 348, 376, 417, 436, 441, 456, 456, 467, 474, 477, 484, 486, 492, 499, 511, 517, 517, 531, 531, 534, 536, 538, 560, 566, 569, 576, 587, 594, 595, 597, 615, 623, 627, 630, 657, 658, 669, 671], "q = (1, 0, 1/2) ≡ (0, 1, 1/2)": [108, 125, 125, 128, 182, 198, 208, 219, 222, 222, 276, 281, 287, 315, 315, 316, 347, 376, 416, 435, 443, 456, 456, 465, 474, 477, 484, 486, 491, 499, 511, 517, 517, 531, 531, 535, 536, 538, 562, 566, 568, 572, 588, 595, 596, 597, 616, 620, 626, 632, 663, 663, 664, 666]}, "dispersion_cm-1": {"(ζ, 0, 0)": {"ζ = 0": [0, 0, 0, 40, 40, 80, 157, 211, 213, 223, 262, 264, 390, 391, 398, 407, 407, 407, 407, 443, 444, 445, 447, 449, 463, 468, 469, 476, 477, 478, 478, 483, 484, 529, 529, 534, 534, 574, 574, 577, 578, 587, 587, 587, 587, 588, 598, 604, 615, 615, 618, 624, 650, 688], "ζ = 1/2*": [109, 117, 140, 163, 174, 176, 184, 194, 251, 252, 265, 266, 277, 283, 355, 357, 369, 382, 383, 433, 442, 452, 452, 452, 471, 483, 494, 495, 501, 502, 520, 521, 522, 524, 525, 531, 533, 534, 542, 546, 555, 576, 585, 592, 595, 600, 601, 603, 647, 648, 660, 661, 663, 689], "ζ = 1": [108, 124, 125, 128, 181, 198, 209, 219, 222, 222, 276, 281, 287, 314, 316, 317, 347, 377, 417, 435, 441, 455, 456, 467, 474, 477, 484, 486, 492, 499, 511, 517, 518, 531, 531, 533, 536, 538, 558, 563, 576, 583, 584, 592, 594, 598, 615, 623, 627, 630, 651, 651, 674, 676]}, "(0, ζ, 0)": {"ζ = 0": [0, 0, 0, 40, 40, 80, 157, 211, 213, 223, 262, 264, 390, 392, 398, 407, 407, 407, 407, 443, 444, 445, 447, 449, 463, 468, 469, 476, 477, 478, 478, 483, 484, 529, 529, 534, 534, 574, 574, 577, 578, 587, 587, 587, 587, 588, 598, 605, 615, 615, 618, 624, 650, 689], "ζ = 1/2*": [47, 80, 86, 114, 157, 168, 172, 191, 201, 205, 287, 298, 326, 331, 332, 358, 384, 406, 409, 422, 439, 443, 449, 460, 469, 477, 478, 484, 499, 511, 518, 525, 531, 532, 534, 537, 541, 542, 553, 570, 572, 588, 588, 596, 599, 602, 611, 615, 618, 627, 627, 630, 639, 690], "ζ = 1": [108, 124, 125, 128, 181, 198, 209, 219, 222, 222, 276, 281, 287, 314, 316, 317, 347, 377, 417, 435, 441, 455, 456, 467, 474, 477, 484, 486, 492, 499, 511, 517, 518, 531, 531, 533, 536, 538, 558, 563, 576, 583, 584, 592, 594, 598, 615, 623, 627, 630, 651, 651, 674, 676]}, "(0, 0, ζ)": {"ζ = 0": [0, 0, 0, 40, 40, 80, 161, 211, 213, 223, 262, 264, 390, 390, 401, 407, 407, 407, 407, 443, 444, 445, 447, 449, 463, 463, 469, 469, 476, 477, 478, 478, 483, 484, 529, 529, 534, 534, 574, 574, 577, 578, 587, 587, 587, 587, 588, 598, 615, 615, 618, 624, 630, 650], "ζ = 1/4*": [15, 15, 30, 37, 37, 74, 161, 212, 212, 223, 263, 263, 390, 390, 401, 407, 407, 407, 407, 443, 444, 444, 448, 448, 463, 464, 469, 469, 476, 477, 478, 478, 484, 484, 529, 529, 534, 534, 574, 574, 578, 578, 587, 587, 587, 588, 589, 596, 615, 615, 618, 624, 636, 649], "ζ = 1/2": [28, 28, 28, 28, 56, 56, 161, 211, 213, 223, 262, 264, 390, 390, 402, 407, 407, 407, 407, 443, 444, 445, 447, 449, 464, 464, 468, 468, 476, 476, 478, 478, 483, 484, 529, 529, 534, 534, 574, 574, 577, 578, 587, 587, 588, 588, 592, 593, 615, 615, 618, 624, 642, 648]}}, "density_of_states": {"bin_width_cm-1": 40, "percent_of_modes": [0, 1, 3, 4, 5, 4, 4, 4, 4, 4, 5, 10, 11, 14, 11, 9, 6, 1]}, "mean_frequency_cm-1": 440, "mean_frequency_by_element_cm-1": {"Mn": 335, "Cr": 309, "O": 494}, "debye_temperature_of_the_mean_frequency_K": 843, "widest_gap_cm-1": 0, "zero_point_energy_meV_per_atom": 81.8, "vibrational_free_energy_meV_per_atom": {"50 K": 82, "100 K": 81, "200 K": 76, "298 K": 65, "600 K": -1, "1000 K": -143}, "vibrational_entropy_J_per_K_mol_atoms": {"50 K": 0.6, "100 K": 2.4, "200 K": 7.8, "298 K": 13.6, "600 K": 27.7, "1000 K": 39.7}, "isochoric_heat_capacity_J_per_K_mol_atoms": {"50 K": 1.3, "100 K": 4.3, "200 K": 11.9, "298 K": 17.1, "600 K": 22.5, "1000 K": 24.0}, "isochoric_specific_heat_at_298_K_J_per_g_K": 0.593, "mean_on_site_force_constant_N_per_m": {"Mn": 458, "Cr": 389, "O": 247}, "rms_displacement_along_one_axis_at_298_K_Å": {"Mn": 0.068, "Cr": 0.078, "O": 0.077}, "rms_displacement_along_one_axis_at_0_K_Å": {"Mn": 0.036, "Cr": 0.04, "O": 0.051}, "rms_displacement_by_axis_at_298_K_Å": {"Mn": {"a": 0.056, "b": 0.055, "c": 0.087}, "Cr": {"a": 0.061, "b": 0.058, "c": 0.104}, "O": {"a": 0.071, "b": 0.07, "c": 0.088}}}, "structure": {"cell": {"a": 4.967, "b": 8.604, "c": 8.951, "beta": 100.66}, "sites": [["Mn", "2a", 0, 0, 0], ["Mn", "4g", 0, 0.3333, 0], ["Mn", "4h", 0, 0.1667, 0.5], ["Cr", "2d", 0, 0.5, 0.5], ["O", "4i", 0.1293, 0, 0.3927], ["O", "4i", 0.2977, 0, 0.8927], ["O", "8j", 0.2025, 0.1666, 0.1073], ["O", "8j", 0.1317, 0.3325, 0.3927]], "relaxed_in": "r²SCAN+U+rVV10 (U = 1.7 eV on Mn and 1 eV on Cr)", "starting_structure": "a calculated one from the Alexandria database"}, "ground_state": {"method": "r²SCAN+U+rVV10", "program": "dft", "energy_above_hull_meV_per_atom": 104, "magnetic_order": "ferromagnetic"}, "notes_on_the_results": {"notes": ["The zone's boundary is listed only where a wave doubles the cell. The softest mode there has 64% of its kinetic energy on Mn and 36% on O.", "The spectrum has no gap wider than 6 cm⁻¹.", "The displacements are rough, since they rest on long waves that slide layers, chains or molecules past one another.", "The forces are those of its calculated ferromagnetic order at 0 K."]}, "run_times": {"this_property": ["r²SCAN+U+rVV10 single point, 142 runs (spin-polarised): from 35 s (18 atoms, 320 k-points) to 5.8 min (36 atoms, 160 k-points) on 16 vCPUs, summing to 6.2 h.", "PBEsol+U single point, 4 runs (18 atoms, spin-polarised): from 10 s to 15 s (both of those: 48 k-points) on 4 vCPUs (AMD EPYC), summing to 47 s.", "PBEsol+U single point (18 atoms, 240 k-points, spin-polarised): 18 s on 16 vCPUs (AMD EPYC).", "PBEsol+U search for the lowest filling of the orbitals, 2 runs (18 atoms, spin-polarised, light settings): 7 s (12 k-points) and 40 s (18 k-points) on 4 vCPUs (AMD EPYC).", "PBEsol+U relaxation, 3 runs (18 atoms, spin-polarised): from 9 s (108 k-points, 2 steps) to 28 s (108 k-points, 10 steps) on 16 vCPUs (AMD EPYC), summing to 58 s.", "PBEsol+U single point with band energies, 3 runs (18 atoms, 245 k-points, spin-polarised): from 21 s (bands at 53 k-points) to 33 s (bands at 207 k-points) on 16 vCPUs (AMD EPYC), summing to 79 s.", "PBEsol+U DFPT permittivity and Born charges with their ground state (18 atoms, 245 k-points, further k-points of its own for the field's response, spin-polarised): 1.8 min on 16 vCPUs (AMD EPYC).", "phonopy, phonon spectrum and thermal properties from given force constants (18 atoms): 11 s on 4 vCPUs (AMD EPYC).", "phonopy, phonon density of states from given force constants (18 atoms): 6 s on 4 vCPUs (AMD EPYC).", "phonopy, phonon dispersion from given force constants (18 atoms): 3 s on 4 vCPUs (AMD EPYC).", "Together these used 101 vCPU-hours."]}}